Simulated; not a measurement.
{"fragment": "AlH(CH3)2", "formula": "AlC2H7", "covered_by": "CH3*, 6 in the cell, or 6.6 a nm²", "face": "CoAl(110)", "about": "Part of a network of reactions for the thermal atomic layer deposition of CoAl on itself. The slab was cut from the crystal at rev-vdW-DF2's lattice (a = 2.839 Å), and is 6.2 Å thick, with its lowest 50% of atoms held and Al and Co outermost. It's the face that NiAl and RhAl have lowest in rev-vdW-DF2, and its surface energy is 5% above that of CoAl's own lowest, (210), at the middle of the film's range of chemical potentials. In rev-vdW-DF2's tests of this slab with Cl, CO and an adatom, a finer k-mesh than the energies' moved an energy of adsorption by up to 0.02 eV (0.8%), a wider cell (where the site was the same) by 0.006 eV (0.3%), and more held layers by 0.04 eV (1.9%), where the percentages are of those energies' mean size. The clean slab has no moment in rev-vdW-DF2, but r²SCAN+rVV10 has a magnetic state that is 41 meV an atom lower, which isn't used.", "method": "Plane-wave PAW DFT in our DFT code. rev-vdW-DF2 made the structures and vibrations, from starts that learned potentials proposed, and r²SCAN+rVV10, optB88-vdW and RPBE are single points on those structures. optB88-vdW is close kin to rev-vdW-DF2, so their agreement shows little. RPBE has no dispersion, so it binds large fragments too weakly, to the slab and to each other. A star marks what is adsorbed. Energies are electronic, with no zero-point energy unless they say so. PET-MAD ran with D3 dispersion. The slab is Al32Co32, with its lowest 32 atoms held, in a cell of 0.91 nm² by 25 Å, with a dipole correction. Its k-mesh is 2×2 shifted for structures and 3×3 shifted for energies, which are extrapolated from a Gaussian smearing of 0.2 eV. Each energy had a search for lower electronic states. rev-vdW-DF2's also tested for a magnet, and the other methods have spin only where it found one. In a bond or a structure the slab's atoms are marked (s) and the layer's (l), and z is from the slab's highest atom under the layer alone. Atoms count as bonded within 1.22 times the sum of their covalent radii plus 0.1 Å, and hollows of different stacking aren't told apart. Wavenumbers are with the slab held still, so by the reduced mass the stretch of a bond to one of its atoms is too low, by up to about half where that atom is much the lighter. The layer is held still too, so the stretch of a heavy atom's bond to one of its light atoms can be several times too low. The layer's copies are spectators, and whatever the equation names is added to them. Every structure has that same count, which stay whole on the slab but are arranged anew, and its energy is taken against the layer alone, as its own search arranged it, which needn't be the lowest way. What is added can squeeze the spectators into the rest of a small cell, which can cost more than on a wide face at this coverage. Only a metal atom that is added, bare or in a complex, may bond to spectators, and not if one of its ligands is their like. Any other bond to one counts as another species, and so as another step. Whether such a layer would form, or last at a process's temperature, isn't tested here.", "the_layer_alone_in_rev-vdW-DF2": {"copies_by_their_bonds": {"C to 1 Al and 1 Co": 2, "C to 1 Co": 2, "C to 1 Al and 2 Co": 2}}, "known_errors": ["Against 9 binding energies of H, O and small molecules on Ru, Rh and Ir, derived from measurements, the mean absolute error was 0.33 eV (29% of the mean size) in rev-vdW-DF2, 0.49 (43%) in r²SCAN+rVV10, 0.33 (29%) in optB88-vdW and 0.29 (25%) in RPBE. In rev-vdW-DF2, all of them were too strong. RPBE's error is mostly that of NH₃ and two alkanes, which it binds too weakly or not at all. In rev-vdW-DF2, 7 differences between them of over 0.2 eV (0.61 on average) were 25% off, and 100% had the right sign. So rev-vdW-DF2 missed our pass mark (0.2 eV and 25%, with differences under 50% off and 85% right in sign). Trends between faces are barely tested. No measured case had a halogen, a precursor or a large ligand, or was on Mo or a compound.", "In all 26 whole reactions that were checked against tabulated enthalpies (of metal halides, carbonyls and RuO₄), all four methods put the way from the gaseous precursor to the film too far uphill, by a mean 1.6 to 1.9 eV a molecule (47% to 57% of the mean size). Their spread doesn't show this error, and how it's shared among the steps is unknown.", "That check is of clean faces. Among spectators only two values were checked, water's binding among O on Ru and CO's barrier to burning among O on Rh (with 0.44 of a layer, against the measured 0.5), and the mean absolute error was 0.18 eV (20% of the mean size) in rev-vdW-DF2, 0.33 (37%) in r²SCAN+rVV10, 0.18 (21%) in optB88-vdW and 0.27 (30%) in RPBE. These are too few for a pass.", "A lower arrangement may exist. A fragment that is no step's reactant has seldom had such a start.", "Of 161 random states and tops on covered faces, a search twice as long from another seed found one lower by over 0.1 eV for 29 (18%), by 1.12 eV at most, and only a higher one for 25. It found one for 1 of the 2 that had none.", "In 14 random cases with no spin in the narrower cells, VASP's r²SCAN+rVV10 gave the saddles' heights over their two ends within 0.008 eV of this program's on average (1.0% of their mean size), and 0.04 eV at worst."], "search": "The learned potential PET-MAD relaxed 56 starts, and then 64 changes to the lowest. The starts brought the free molecule down onto the layer or into a hole in it, or took its poses from the clean face, so a lower form may lie behind a barrier. Some were set aside, as it bonded to a spectator (11 starts); it broke up (1 start); a spectator rose out of contact with the slab (1 start). Another learned potential relaxed the lowest again. DFT relaxed 6 of the proposed structures.", "reaction": "AlH(CH3)2(g) → AlH(CH3)2*", "its_energy_eV": {"covered": {"rev-vdW-DF2": -1.76, "r²SCAN+rVV10": -2.14, "optB88-vdW": -1.72, "RPBE": -0.4, "range": "1.74 eV, 116% of their mean size (0.42 eV without RPBE)", "signs": "agree"}, "clean": {"rev-vdW-DF2": -2.56, "r²SCAN+rVV10": -2.85, "optB88-vdW": -2.49, "RPBE": -1.82}}, "rise_from_the_clean_face_eV": {"rev-vdW-DF2": 0.8, "r²SCAN+rVV10": 0.72, "optB88-vdW": 0.77, "RPBE": 1.41, "range": "0.69 eV, 75% of their mean size (0.08 eV without RPBE)", "signs": "agree"}, "entrance": {"about": "A rough estimate of what it costs to get through the layer. PET-MAD pressed the molecule through the layer onto the slab and lifted it off in several ways, and DFT relaxed only the highest point of the lowest one or two, with the height of its centre held and springs that keep its bonds from stretching far, which can raise it. A point whose layer then moved by over 0.8 Å is passed over, so the easiest way in may be lower. It lay 3.7 Å from the slab. That is no saddle, it includes any rearranging of the layer, and the factor has no entropy. The layer moved by up to 0.6 Å in that relaxation, so a point further in may lie higher.", "above_the_free_molecule_eV": {"r²SCAN+rVV10": 0.25, "optB88-vdW": 0.23, "RPBE": 0.84, "signs": "agree"}, "°C": [200, 300, 400], "log10_Boltzmann_factor": {"rev-vdW-DF2": [-3.3, -2.8, -2.3], "r²SCAN+rVV10": [-2.7, -2.2, -1.9], "optB88-vdW": [-2.4, -2.0, -1.7], "RPBE": [-9.0, -7.4, -6.3], "range": [6.6, 5.4, 4.6], "range_without_RPBE": [0.9, 0.8, 0.6]}}, "in_rev-vdW-DF2": {"bonded": "Al to 2 Al and 2 Co; H to 1 Co", "bonded_on_the_clean_face": "Al to 2 Al and 2 Co; H to 1 Co", "bonds_to_the_slab_Å": {"Al1–Co(s)": [2.51, 2.57], "Al1–Al(s)": [2.92, 2.92], "H10–Co(s)": [1.53]}, "own_bonds_Å": {"Al1–C2": 2.0, "Al1–C6": 2.0, "Al1–H10": 1.87}, "bader_charge_e": 0.16, "bader_charges_e": {"Al1": 2.08, "C2": -0.68, "C6": -0.68}, "work_function_eV": {"the_layer_alone": 4.19, "with_it": 4.42}, "wavenumbers_cm-1": "86 101 112 120 139 155 168 188 233 249 543 551 582 618 630 685 962 1157 1165 1389 1396 1398 1407 1788 2908 2909 2970 2973 2992 2999", "to_the_nearest_spectators_Å": ["H4–H(l) 2.02", "H7–H(l) 2.11", "H10–H(l) 2.11"], "structure_Å": "Al1 0.00 0.00 2.08; C2 1.39 -0.87 3.23; H3 0.92 -1.72 3.76; H4 2.29 -1.25 2.73; H5 1.72 -0.16 4.01; C6 -1.24 1.00 3.28; H7 -1.78 1.86 2.86; H8 -2.00 0.31 3.68; H9 -0.67 1.38 4.15; H10 -0.94 -1.50 1.46; Al(s) -1.63 1.20 -0.03; Al(s) 1.68 -1.13 -0.03; Co(s) 0.88 1.24 0.01; Co(s) -0.82 -1.12 -0.01; H(l) 3.02 -3.09 2.32; H(l) -3.79 1.66 2.27; H(l) -1.76 -3.18 2.44"}, "doubts": ["Some of these results are doubtful; see the notes after them."], "notes_on_the_results": {"doubts": ["In rev-vdW-DF2 1 of 3 starts of AlH(CH3)2* on the clean face didn't stay as they were. The lowest of those became Al(CH3)* + CH3* + H*, 0.41 eV below the given state, which may be short-lived.", "On PET-MAD 37 of 112 starts of AlH(CH3)2* on the clean face broke up, so it may split as it lands. Its state is only the lowest that stayed whole."]}, "run_times": ["a search for a fragment's layers with the learned potential PET-MAD (116 atoms): 4,839 s on 16 vCPUs (AMD EPYC).", "anneals by molecular dynamics, and relaxations with a learned potential, and not DFT (88 atoms): 26 s on one shared H100.", "relaxations with a learned potential, and not DFT, 2 runs (88 to 98 atoms): 2 s each on one shared H100.", "rev-vdW-DF2 relaxation of a slab in our DFT code, 11 runs (88 to 98 atoms): 65 to 521 s each on 16 vCPUs (AMD EPYC, Intel Xeon).", "rev-vdW-DF2 single point on a slab in our DFT code, with a search for lower electronic states, 7 runs (88 to 98 atoms): 48 to 1,786 s each on 16 vCPUs (AMD EPYC, Intel Xeon).", "a search for a fragment's poses with the learned potential PET-MAD (74 atoms): 850 s on 16 vCPUs (AMD EPYC).", "a search for a fragment's poses among spectators with the learned potential PET-MAD (98 atoms): 1,002 s on 16 vCPUs (AMD EPYC).", "r²SCAN+rVV10 single point on a slab in our DFT code, with a search for lower electronic states, 4 runs (88 to 98 atoms): 129 to 315 s each on 16 vCPUs (AMD EPYC, Intel Xeon).", "optB88-vdW single point on a slab in our DFT code, with a search for lower electronic states, 4 runs (88 to 98 atoms): 34 to 58 s each on 16 vCPUs (AMD EPYC).", "RPBE single point on a slab in our DFT code, with a search for lower electronic states, 4 runs (88 to 98 atoms): 24 to 29 s each on 16 vCPUs (AMD EPYC).", "rev-vdW-DF2 force constants of an adsorbate by finite differences in our DFT code, 2 runs (98 atoms): 340 to 397 s each on 16 vCPUs (AMD EPYC, Intel Xeon).", "rev-vdW-DF2 relaxation with a molecule's height held in our DFT code, with the learned potential PET-MAD choosing the steps, 2 runs (98 atoms): 72 to 437 s each on 16 vCPUs (AMD EPYC, Intel Xeon)."]}